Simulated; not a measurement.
{"formula": "Mo2NiIr", "space_group": "Pmm2", "property": "magnetic moments under pressure", "method": {"name": "r²SCAN, from cells of slightly less and more volume with the shape and atoms relaxed, at 0 K", "program": "dft", "known_error": "In our tests of r²SCAN on three strongly magnetic metals, the net moment's fall with pressure was within 12% of the measured one in two of them, but three times too small in YFe₂, and in 29 crystals whose d ln m/d ln V was 1 or more, another meta-GGA found no magnetic order in half, and typically differed by a factor of two in the rest."}, "notes": ["The values leave out spin–orbit coupling."], "caution": "The crystal's structure or ground state is in some doubt; see the notes after the results.", "values": {"log_moment_slope_with_log_volume": null, "hydrostatic_bulk_modulus_GPa": 291}, "structure": {"cell": {"a": 2.711, "b": 4.327, "c": 4.753}, "sites": [["Mo", "1a", 0, 0, 0], ["Mo", "1b", 0, 0.5, 0.3432], ["Ni", "1c", 0.5, 0, 0.4934], ["Ir", "1d", 0.5, 0.5, 0.8255]], "relaxed_in": "r²SCAN", "starting_structure": "a calculated one from the Alexandria database"}, "ground_state": {"method": "r²SCAN", "program": "dft", "energy_above_hull_meV_per_atom": 34, "magnetic_order": "ferromagnetic", "kind_of_order_is_decided_in_this_method": false}, "notes_on_the_results": {"notes": ["With 2% less and more volume (steps of 0.02 in ln V), and the shape and atoms relaxed, in the same magnetic order, the pressure changes by +6.08 and −5.57 GPa, which is a bulk modulus of 291 GPa. Each 1% of volume changes a by 0.32%, b by 0.33% and c by 0.36%.", "The moments are too weak for a slope, at 0.046 μB per atom. From the squeezed cell to the stretched one, the integral of the spin density's size is 0.000, 0.046 and 0.062 μB per atom.", "The remaining notes are on the crystal's structure and ground state.", "DFT often gives a metal weak moments that the real one lacks, so this one's may not be real."]}, "run_times": {"this_property": ["r²SCAN relaxation in a fixed cell, 11 runs (4 atoms, 3,740 k-points, spin-polarised): from 26 s (1 step) to 2.1 min (4 steps) on 16 vCPUs, summing to 15 min."]}}